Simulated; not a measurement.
{"formula": "Co3B", "space_group": "Cmcm", "property": "magnetocrystalline anisotropy and orbital moments", "method": {"name": "r²SCAN with spin–orbit coupling, in the projected form, by second variation, summed by tetrahedra, without the spins' canting", "program": "dft", "known_error": "On 20 ferromagnetic metals in our tests, given their measured structures and orders, it had the measured easy direction for 16 and the anisotropy constant within a factor of two for 10, but another order can reverse its sign. r²SCAN has no unique form for spins that can tilt. On 60 random magnets with small cells, in the DFT code but with smearing, older PAW data and coarser k-meshes, the spin–orbit part in its multicollinear form, which we trust less, differed from the projected form's by a median of 21%, and had the other sign for 6."}, "notes": ["The anisotropy field is 2K/M, the magnetic hardness is √(K/μ₀M²), and the bound on the energy product is for a coercivity as large as that field.", "The anisotropy is for 0 K, and includes the dipolar energy. We haven't tested the orbital moments against measurements.", "An element's sites are numbered as they come in the structure.", "The remaining notes are on the crystal's structure and ground state.", "r²SCAN puts the magnetic metals Cr, Fe and Co too low in energy beside many of their compounds, so one that has been made can seem unstable, most of all where that element is among its competing phases.", "r²SCAN can give a metal moments that are too large, or that the real one lacks, and can choose the wrong order."], "structure": {"cell": {"a": 2.686, "b": 8.27, "c": 6.615}, "sites": [["Co", "4c", 0, 0.0712, 0.25], ["Co", "8f", 0, 0.3639, 0.0601], ["B", "4c", 0, 0.7596, 0.25]], "relaxed_in": "r²SCAN", "starting_structure": "a calculated one from the Alexandria database"}, "values": {"anisotropy_constant_MJ_per_m3": 0.99, "anisotropy_energy_meV_per_magnetic_atom": 0.076, "easy_axis": "b", "hard_axis": "c", "direction_is_clear_of_the_k_point_error": true, "anisotropy_field_T": 1.8, "magnetic_hardness_parameter": 0.81, "bound_on_the_energy_product_kJ_per_m3": 378, "spin_magnetisation_T": 1.38, "orbital_moments_μB": {"spins along b": {"Co1": 0.071, "Co2": 0.053, "B": -0.002}, "spins along a": {"Co1": 0.063, "Co2": 0.051, "B": -0.001}}}, "measured": ["Measured on Co3B (Fe3C type, Pnma): saturation moment per atom 0.833 μB.", "Measured on Co3B (Fe3C type, Pnma): saturation moment per atom 0.84 μB (bulk magnetic measurements)."], "ground_state": {"method": "r²SCAN", "program": "dft", "energy_above_hull_meV_per_atom": 44, "magnetic_order": "ferromagnetic"}, "notes_on_the_results": {"notes": ["Spin–orbit coupling is added to the collinear state by second variation. In r²SCAN the spin moments within atomic spheres are Co1 1.66, Co2 1.48, B −0.08 μB.", "The easiest direction is b. Spins along a cost 0.076 meV per magnetic atom more, and along c, the hardest, 0.087. The barrier between the first two is K = 0.99 MJ/m³, to within about 0.03 from the k-points and how they are summed.", "In meV per magnetic atom, the energy along a less that along b is made of +0.080 from spin–orbit coupling in second variation with smearing, −0.005 from removing the smearing and +0.001 from the dipolar fields between the atoms (without a sample's shape). Half the change in each element's spin–orbit energy is Co +0.078, B +0.000. That splits what two elements cause together equally between them, and would add up to the first part if second order were exact.", "Orbital moments are means over a site's atoms, projected on orthogonalised (Löwdin) atomic orbitals, in second variation, and positive where parallel to the atom's spin.", "The dipolar part is summed over the spin density of the run without spin–orbit coupling. It leaves out each atom's field on itself, taking an atom to be all the points that lie nearest to it.", "In its projected form, r²SCAN sees the spin density only along the direction that is being tested, so a tilt of the spins away from that direction has no exchange field. Symmetry lets the spins cant when they lie along some of these directions. The projected form leaves out the energy of that canting, which can exceed the whole anisotropy, and reverse its sign.", "The finest k-mesh has 5,184 points. The directions' energies are summed on it by tetrahedra, which have no smearing but converge more slowly with the k-mesh. The density, the spin and orbital moments and the elements' shares have a Gaussian smearing of 0.1 eV. The PAW data and the cutoff, of 561 eV, are the defaults of the DFT code.", "The remaining notes are on the crystal's structure and ground state.", "Another structure of this formula, a measured one (COD 1008999) in space group Pnma, lies 8 meV per atom below the crystal."]}, "run_times": {"this_property": ["r²SCAN single point (8 atoms, 648 k-points, spin-polarised): 28 s on 4 vCPUs (Intel Xeon).", "NumPy and SciPy, dipolar sum over the spin density: 4 s on 4 vCPUs (Intel Xeon).", "r²SCAN single point with force-theorem magnetic anisotropy, continued from the converged state (8 atoms, 648 k-points, 5,184-point k-mesh for the non-self-consistent bands, spin-polarised): 4.7 min on 4 vCPUs (Intel Xeon).", "Together these used 21 vCPU-minutes."]}}